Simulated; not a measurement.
{"formula": "La3Pd2Sn4", "space_group": "C2/m", "property": "Bader charges", "method": {"name": "r²SCAN, with Bader's analysis of the density", "program": "our DFT code", "known_error": "In our tests on over 100 crystals, our DFT code's and VASP's mean charges of an element differed by 0.01 e in the median, and by about 0.3 e at most, in perchlorates, where our DFT code's match a calculation with all the electrons."}, "notes": ["Sites are numbered by element in the order of the structure's list, and are given only where an element's atoms differ by 0.05 e or more.", "A Bader charge is not an oxidation state: in a salt it's usually smaller, and in an alloy it also counts how the atoms share the space.", "Our own script averages the atoms' charges, and gives any maximum of the density on a bond between two like atoms of a non-metal or metalloid to those atoms.", "Electrons between the atoms, as in an electride, count as an atom's unless the density has a maximum there.", "The values leave out spin–orbit coupling."], "structure": {"cell": {"a": 11.685, "b": 4.714, "c": 9.049, "beta": 105.65}, "sites": [["La", "2a", 0, 0, 0], ["La", "4i", 0.3701, 0, 0.3112], ["Pd", "4i", 0.3062, 0, 0.6277], ["Sn", "4i", 0.0863, 0, 0.3974], ["Sn", "4i", 0.2919, 0, 0.9248]], "relaxed_in": "r²SCAN", "starting_structure": "a calculated one from the Alexandria database"}, "values": {"mean_charges_e": {"La": 1.45, "Pd": -0.85, "Sn": -0.66}, "charges_of_unlike_sites_e": {"La1": 1.4, "La2": 1.47, "Sn1": -0.5, "Sn2": -0.82}, "mean_basin_volumes_Å3": {"La": 24.3, "Pd": 22.9, "Sn": 30.3}}, "ground_state": {"method": "r²SCAN", "program": "our DFT code", "energy_above_hull_meV_per_atom": 15, "magnetic_order": "none"}, "run_times": {"this_property": ["Our DFT code, r²SCAN single point with Bader charges (9 atoms, 450 k-points): 21 s on 16 vCPUs (AMD EPYC)."]}}